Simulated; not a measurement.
{"formula": "Ti3Pt", "space_group": "Pm-3n", "property": "core-level shift in X-ray photoemission", "of": {"line": "Pt 4f", "reference": "platinum, in space group 225"}, "method": {"name": "r²SCAN without spin–orbit coupling, with a core electron lifted to the Fermi level on one atom in a supercell of 32 atoms, and the valence electrons relaxed (ΔSCF). Our own script subtracts the reference crystal's result", "program": "VASP 6.6.1", "known_error": "Our only tests on magnets were ten lines of Fe, Co, Ni, NiO, Co₃Sn₂S₂, CuBi₂O₄ and VN (to which r²SCAN gives moments), of which divalent Cu's lay 1.5 eV below the measured one, and the others from 0.7 below to 0.4 above, while in ionic oxides without moments most lines were about 1 eV too high."}, "notes": ["A positive shift is a higher binding energy than the reference's. The initial-state part is from the level's depth in the ground state, and the screening part is positive where the hole is screened less well than in the reference. Satellites, vibrations and surfaces are left out.", "The level's depth is from the crystal's own cell, and the screening part from two runs of the supercell with the same settings, with the hole and without. There the hole's atom is a species of its own, and the others may have softer PAW files.", "The reference was calculated at its measured structure."], "caution": "The crystal's structure or ground state is in some doubt; see the notes after the results.", "values": {"binding_energy_from_the_fermi_level_eV": 72.31, "binding_energy_shift_eV": 1.24, "initial_state_part_eV": 0.7, "screening_part_eV": 0.54, "counted_from": "the Fermi level", "reference_counted_from": "the Fermi level"}, "structure": {"cell": {"a": 5.034}, "sites": [["Ti", "6c", 0.25, 0, 0.5], ["Pt", "2a", 0, 0, 0]], "relaxed_in": "r²SCAN", "starting_structure": "a measured one from the Crystallography Open Database"}, "ground_state": {"method": "r²SCAN", "program": "our DFT code", "energy_above_hull_meV_per_atom": 0, "magnetic_order": "ferrimagnetic", "kind_of_order_is_decided_in_this_method": false}, "notes_on_the_results": {"notes": ["The spins were started in the crystal's ferrimagnetic order. The reference, platinum, is calculated with no moments allowed, so any shift includes what the moments themselves do.", "The remaining notes are on the crystal's structure and ground state.", "The magnetic order is undecided, since the lowest states are too close to rank with confidence. DFT often gives a metal weak moments that the real one lacks, so this one's may not be real."]}, "run_times": {"this_property": ["VASP, r²SCAN ground state with its core levels, 2 runs: 17 s (1 atom, 24×24×24 k-mesh) and 2.2 min (8 atoms, 686 k-points, spin-polarised) on 16 vCPUs (AMD EPYC).", "VASP, r²SCAN ΔSCF core-level binding energy from a ground state and a core-hole run, 2 runs (4×4×4 k-mesh): 4.8 min (27 atoms) and 27 min (32 atoms, spin-polarised) on 16 vCPUs.", "Together these used 9.1 vCPU-hours.", "Its runs, timed or not, include those on its reference."]}}